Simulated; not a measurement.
{"formula": "FeCo", "space_group": "Cmmm", "property": "Bader charges", "method": {"name": "r²SCAN, with Bader's analysis of the density", "program": "our DFT code", "known_error": "In our tests on over 100 crystals, our DFT code's and VASP's mean charges of an element differed by 0.01 e in the median, and by about 0.3 e at most, in perchlorates, where our DFT code's match a calculation with all the electrons."}, "notes": ["Sites are numbered by element in the order of the structure's list, and are given only where an element's atoms differ by 0.05 e or more.", "A Bader charge is not an oxidation state: in a salt it's usually smaller, and in an alloy it also counts how the atoms share the space.", "Our own script averages the atoms' charges, and gives any maximum of the density on a bond between two like atoms of a non-metal or metalloid to those atoms.", "Electrons between the atoms, as in an electride, count as an atom's unless the density has a maximum there.", "The remaining notes are on the crystal's structure and ground state.", "r²SCAN puts the magnetic metals Cr, Fe and Co too low in energy beside many of their compounds, so one that has been made can seem unstable, most of all where that element is among its competing phases.", "r²SCAN can give a metal moments that are too large, or that the real one lacks, and can choose the wrong order."], "values": {"mean_charges_e": {"Fe": 0.17, "Co": -0.17}, "charges_of_unlike_sites_e": {"Fe1": 0.12, "Fe2": 0.2, "Co1": -0.13, "Co2": -0.19}, "mean_basin_volumes_Å3": {"Fe": 11.1, "Co": 11.7}}, "structure": {"cell": {"a": 4.004, "b": 12.051, "c": 2.828}, "sites": [["Fe", "2a", 0, 0, 0], ["Fe", "4j", 0, 0.1685, 0.5], ["Co", "2c", 0.5, 0, 0.5], ["Co", "4i", 0, 0.3342, 0]], "relaxed_in": "r²SCAN", "starting_structure": "a calculated one from the Alexandria database"}, "ground_state": {"method": "r²SCAN", "program": "our DFT code", "energy_above_hull_meV_per_atom": 68, "magnetic_order": "ferromagnetic"}, "notes_on_the_results": {"notes": ["The remaining notes are on the crystal's structure and ground state.", "The crystal lies 68 meV per atom above another structure of this formula, a measured one (COD 9004229) in space group Pm-3m."]}, "run_times": {"this_property": ["Our DFT code, r²SCAN single point with Bader charges (6 atoms, 1,152 k-points, spin-polarised): 2.0 min on 4 vCPUs (Intel Xeon)."]}}